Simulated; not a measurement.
{"formula": "MgZnSe2", "space_group": "Pmc2_1", "property": "point defect", "of": {"defect": "F on Se's site", "site": ["Se", "2b", 0.5, 0.3436, 0.8662]}, "method": {"name": "HSE06 supercell at one k-point, with the atoms held where r²SCAN+rVV10 left them after a search in PBEsol, and corrected for its size", "program": "VASP 6.6.1, with our DFT code for the band gap and the permittivities, and pydefect 0.10.1 for the correction"}, "notes": ["Charges from +1 to −3 were calculated, in a supercell of 48 atoms whose images lie 9.8 Å apart. There, at one mean-value k-point, away from Γ, VASP relaxed 22 defect structures with PBEsol, and then, with r²SCAN+rVV10, the best at each charge that the defect held. A relaxation stops, often at its first step in the second functional, once it is predicted to gain under 4 meV more in the first or 8 meV in the second, and that gain is counted. One that runs out of steps may have up to 50 meV left. The size correction (after Kumagai and Oba) uses a static permittivity of 7.6 to 8.1 by axis. Of two sites it is on the one that is lowest at a charge of +1, by 0.06 eV in PBEsol. Its other charges were started only there, and on another site its levels may differ.", "Only the nearest neighbours are listed, so longer bonds may be left out.", "The remaining notes are on the crystal's structure and ground state.", "The gap in r²SCAN+rVV10 is typically 20 to 30% too narrow, by our tests."], "caution": "Some of these results are doubtful; see the notes after them.", "values": {"host_band_gap_eV": 3.0, "stable_charges": null, "transition_levels": [{"charges": "+1/-1", "above_valence_band_eV": null, "below_conduction_band_eV": null}]}, "structure": {"cell": {"a": 4.081, "b": 7.11, "c": 6.685}, "sites": [["Mg", "2a", 0, 0.1706, 0], ["Zn", "2b", 0.5, 0.3363, 0.4994], ["Se", "2a", 0, 0.1738, 0.3841], ["Se", "2b", 0.5, 0.3436, 0.8662]], "relaxed_in": "r²SCAN+rVV10", "starting_structure": "a calculated one from the Alexandria database"}, "ground_state": {"method": "r²SCAN+rVV10", "program": "our DFT code", "energy_above_hull_meV_per_atom": 27, "magnetic_order": "none"}, "notes_on_the_results": {"notes": ["VASP then ran HSE06 on four of the defect's structures and on the perfect cell, with the atoms held. Those are the states that were stable in r²SCAN or might become so, and the hybrid hasn't tested any other charge. The valence-band top is the perfect cell's highest level, moved by r²SCAN's step from its k-point to the true top, and the gap of 3.0 eV is HSE06's by our DFT code.", "As the Fermi level rises through the gap, the defect's charge seems to go from +1 to −1. (+1/−1) isn't settled: at a charge of 0, the study in r²SCAN, with self-interaction taken out, traps its electron, and the hybrid binds it less than that study does, and by under 0.6 eV if at all, on a structure from that study. Whatever that state's energy, the charges +1 and −1 cross 2.43 eV above the valence-band top and 0.57 eV below the conduction-band bottom, so the donor level is at least that deep. The charge of −1 may not be stable at all, since the state at a charge of 0 may lie lower.", "Counting from the valence-band top, the study from r²SCAN+rVV10's energies, in the same gap, has (+1/−1) at 2.27 eV.", "At a charge of +1, it has 2 Mg at 1.91 Å, where Se had 2 Zn at 2.45 Å and 2 Mg at 2.55 Å (of which 2 Zn are now 3.54 to 3.62 Å away), and lies 0.8 Å off the site. At a charge of −1, it has 2 Mg at 1.88 Å, where Se had 2 Zn at 2.45 Å and 2 Mg at 2.55 Å (of which 2 Zn are now 3.09 to 3.13 Å away), and lies 1.5 Å off the site, and 2 Zn atoms have moved 0.7 to 0.8 Å towards the defect's site.", "These further numbers aren't settled. A state at a charge of 0 isn't counted, since a carrier is bound less than in r²SCAN with its self-interaction taken out. If it is counted, then by HSE06's own states, at +1, 0 and −1, the metastable (+1/0) lies 0.14 eV below the conduction-band bottom.", "HSE06 often makes so wide a gap too narrow, by a few tenths of an eV or, in the widest, by over 2 eV, so levels may lie further from one edge or both than is given, and one just inside the true gap may be missed.", "Another form of this crystal is 3 meV per atom lower, so this one may be unstable to a distortion that this supercell can't hold."], "on_the_method": {"known_error": "Twenty donors' levels were 0.13 eV from measured ones on average, but the eight deeper than 0.1 eV were 0.3 off and the worst 1.2."}}, "run_times": {"this_property": ["Our DFT code, r²SCAN single point, 2 runs (8 atoms): 7 s (54 k-points) and 10 s (192 k-points) on 4 vCPUs (AMD EPYC).", "Our DFT code, r²SCAN single point with band energies, 2 runs (8 atoms, 54 k-points): 8 s (bands at 4 k-points) and 16 s (bands at 78 k-points) on 4 vCPUs (AMD EPYC).", "Our DFT code, HSE06 single point (8 atoms, 54 k-points): 43 s on 16 vCPUs (Intel Xeon).", "Our DFT code, r²SCAN single point with band energies (8 atoms, 108 k-points, bands at 4 k-points): 7 s on 4 vCPUs (AMD EPYC).", "Our DFT code, r²SCAN DFPT Γ-point phonons, permittivity and Born charges with their ground state (8 atoms, 90 k-points, further k-points of its own for the field's response): 95 s on 16 vCPUs (Intel Xeon).", "pydefect, finite-size charge corrections, 31 runs: 1 to 3 s each on 4 vCPUs (AMD EPYC), summing to 71 s.", "Its runs, timed or not, include those on the perfect crystal, and the semilocal search for the defect's structures."]}}